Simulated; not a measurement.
{"film": "amorphous In–Ga–Zn oxide (In:Ga:Zn = 1:3:6)", "defect": "one H in an oxygen vacancy", "method": "Plane-wave PAW DFT in VASP 6.6.1, with the potentials In_d, Ga_d_GW, Zn, O and H, at 450 eV, in a periodic amorphous cell of about 72 metal atoms, made self-consistent at the one k-point (¼, ¼, ¼). Each run begins with a rough one in PBEsol, which in a charged cell gives a BRMIX warning, as it starts from neutral atoms. Every run is a single point at a structure that r²SCAN relaxed in our DFT code, in a cell that a learned potential had quenched. A defect's structure is a minimum from a search about one site. It needn't be the lowest there, nor its charge the stable one. The cell has one defect for about 100 O, and a uniform background cancels any charge. Its O are matched to the perfect film's by the least movement, which also names any vacant site, and a distance from the defect is from the nearest of that site and its H. r²SCAN and LAK are meta-GGAs, and HSE06 is a screened hybrid. A shift is a core electron's binding energy, as XPS sees it, less its element's mean in the perfect cell. An initial-state shift has no hole, and is that of the depth of r²SCAN's 1s level, for the metals too. A shift with the hole comes from the cost in total energy of taking an electron from one atom's O 1s, In 3d, Ga 2p or Zn 2p shell and out of the cell, while the valence electrons relax, without spin, and the atoms and the other core electrons are held. That cost less the 1s level's depth is set against its mean over eight O, or two atoms of that metal, drawn at random from the perfect cell, and the difference is added to the initial-state shift. A defect's cell is aligned with the perfect one on the levels of the half of the atoms that lie furthest from the defect. The atoms described are any hydroxyl's O, the nearest metal to any H on metal and, where electrons are trapped, the nearby metal or pair of metals whose spheres gain most s electrons in r²SCAN. Beside an H, those must also match the metals that hold the electrons in our DFT code. If that leaves no O or no metal, the most changed one is added, which is that within 4 Å whose 1s level the defect moves most, up or down. In, Ga and Zn count as bonded to O within 2.65, 2.35 and 2.5 Å, and to H within 2.45, 2.2 and 2.25, and H to O within 1.3.", "film's_making": "The film is modelled by 8 cubic, periodic and stoichiometric cells of 154 atoms, with no surface and no hydrogen of their own. A learned potential cooled each from a melt, at 10 K/ps from 1,900 to 700 K, at no pressure. r²SCAN relaxed the cells to zero pressure, though a cube keeps a shear stress of about 1 GPa, and aged them: it put a vacancy (neutral, and +2) or a proton at each O, or a hydride beside each metal atom, relaxed, undid that and relaxed again, and kept any form that was over 0.04 eV lower with no O–O or metal–metal bond. A wider search can still find lower ones. A sputtered or ALD film isn't made so, and its structure may differ.", "known_errors": "An initial-state shift can have the wrong sign beside a defect: in our first 450 or so defects, r²SCAN's hole added 0.4 to 1.0 eV at a hydroxyl, and took 0.3 to 1.0 eV from a metal with trapped electrons, 0.2 ± 0.1 from a hydride's metal and 0.1 ± 0.2 from an O beside a vacancy. Beside a charged defect that was alone, with no free carriers, the shifts would be roughly 0.2 eV higher for each positive charge and lower for each negative one, which can be 100% of them, and that isn't added. The few drawn atoms leave the zero of the shifts with a hole unsure by about 0.04 eV, or 8% of a shift of 0.5 eV. In five defects' cells, a cutoff of 600 eV or four k-points moved r²SCAN's shifts by at most 0.01 eV, or 2% of their mean size. Between gases, such shifts were within about 5% of those of PySCF with all electrons, though each metal had only two or three gases. No larger cell was tried, and no second code has repeated a film.", "lab_check": "Against hydroxyls' measured O 1s shifts in eight crystalline hydroxides and oxyhydroxides, r²SCAN's were 14% (0.16 eV) off on average, mostly too small, which passes our bar of 25%. LAK's and HSE06's were 12% off. In amorphous InGaZnO₄, ZnGa₂O₄ and ZnAl₂O₄, seven separations of O 1s from a metal's line, less the same in that metal's own oxide, were 92% (0.23 eV) off in r²SCAN, which misses that bar, though the sources themselves scatter by 0.1 to 0.3 eV. The shifts of metal–metal bonds in GaSe and InSe had the right sign and were 33% too small, but are too few for a test. No shift at a vacancy or a hydride was checked.", "series": "XPS shifts: single H atoms in oxygen vacancies in amorphous In–Ga–Zn oxide (In:Ga:Zn = 1:3:6)", "cell": {"name": "cell 4, site 91, from a later search", "atoms_with_no_defect": "In7 Ga21 Zn42 O84", "side_Å": 12.47, "film's_density_g/cm³": 5.44}, "charge": "−1", "hydrogen_is": "H on metal", "metals_about_the_vacant_site_in_the_perfect_film": "In2GaZn", "atoms_within_4_Å_of_the_defect_or_described_below,_by_their_numbers_in_this_cell,_xyz_in_Å": "the vacant site: 1.22 -0.13 -2.11; H 153: 0.00 0.00 0.00; Zn 57: -0.50 0.57 1.49; In 3: -0.43 0.11 -1.84; Ga 26: 1.11 -0.59 -4.00; Zn 56: 2.17 -2.18 -1.49; O 89: 2.82 -1.55 -3.18; O 102: -1.68 -1.00 1.59; O 101: 2.34 1.02 0.48; In 4: 2.46 2.04 -1.30; O 133: 0.39 -2.52 -0.86; In 5: -0.16 -2.44 1.26; O 105: 0.37 2.47 -1.31; O 96: -1.35 2.26 1.26; O 132: 2.30 0.42 -4.98; O 114: -2.30 1.11 -1.82; O 109: 4.23 0.76 -1.57; O 81: -0.60 -0.02 -4.74; O 103: 0.72 1.23 2.96; O 97: 0.72 -2.44 -4.49; Zn 59: 4.46 -0.53 -3.04; Zn 28: 1.74 2.36 1.74; O 144: -1.74 -1.76 -2.65; O 71: 0.80 -1.69 2.87; Zn 50: -0.35 -3.13 -2.79; O 142: 2.17 3.08 -3.09; Zn 62: -0.75 3.53 -0.03; In 6: 3.88 -0.36 0.37; Ga 20: -3.40 -0.85 1.13; O 78: 3.71 -2.28 -0.38; Zn 63: 2.00 -0.20 3.22; Ga 12: -3.53 1.67 -0.60; Ga 14: 0.27 3.68 -2.71", "about_this_form": ["In r²SCAN this form's highest filled level lies over the conduction edge or within 0.3 eV of it, so in a larger cell the band may take its electrons.", "Its H is bonded as at charge +1, and metals nearby trap the two further electrons. Except in Ga-rich films with no In, such forms nearly always lie over their site's form at +1 in HSE06, even with the Fermi level at the conduction edge."], "atoms": [{"line": "O 1s of atom 102", "is": "the most changed O within 4 Å", "neighbours_(and_how_many_O_each_metal_has)": "Ga at 1.78 Å (4 O), Zn at 1.96 Å (3 O), In at 2.12 Å (5 O)", "from_the_defect_Å": 2.52, "in_the_perfect_film": "Ga at 1.87 Å (4 O), Zn at 2.09 Å (4 O), In at 2.19 Å (5 O), In at 2.50 Å (6 O)", "moved_from_there_Å": 1.06, "initial-state_shift_in_r²SCAN_eV": -0.28, "of_which_the_change_from_the_perfect_film_eV": -0.94, "shift_with_the_hole_eV": {"r²SCAN": -0.28, "LAK": -0.28, "HSE06": -0.28}}, {"line": "Zn 2p of atom 57", "is": "the nearest metal to an H on metal", "neighbours": "O at 1.91, 1.96 and 2.02 Å; H at 1.67 Å; nearest metal Zn at 2.88 Å", "from_the_defect_Å": 1.67, "in_the_perfect_film": "O at 1.97, 2.00, 2.09 and 2.11 Å; nearest metal Zn at 2.80 Å", "moved_from_there_Å": 0.52, "initial-state_shift_in_r²SCAN_eV": 0.18, "of_which_the_change_from_the_perfect_film_eV": -0.05, "shift_with_the_hole_eV": {"r²SCAN": -0.18, "LAK": -0.24, "HSE06": -0.2}}, {"line": "In 3d of atom 3", "is": "a metal with a share of the trapped electrons", "neighbours": "O at 2.12, 2.42 and 2.55 Å; H at 1.90 Å; nearest metal Ga at 2.74 Å", "from_the_defect_Å": 1.69, "in_the_perfect_film": "O at 2.03, 2.08, 2.19, 2.46, 2.48 and 2.50 Å; nearest metal Ga at 3.16 Å", "moved_from_there_Å": 0.42, "s_electrons_gained_in_r²SCAN": 0.19, "initial-state_shift_in_r²SCAN_eV": 0.22, "of_which_the_change_from_the_perfect_film_eV": -0.23, "shift_with_the_hole_eV": {"r²SCAN": -0.4, "LAK": -0.42, "HSE06": -0.47}}, {"line": "Ga 2p of atom 26", "is": "a metal with a share of the trapped electrons", "neighbours": "O at 1.85, 1.95, 1.95 and 2.12 Å; nearest metal In at 2.74 Å", "from_the_defect_Å": 1.94, "in_the_perfect_film": "O at 1.82, 1.92, 1.94, 1.95 and 2.06 Å; nearest metal Zn at 2.87 Å", "moved_from_there_Å": 0.16, "s_electrons_gained_in_r²SCAN": 0.06, "initial-state_shift_in_r²SCAN_eV": -0.31, "of_which_the_change_from_the_perfect_film_eV": 0.1, "shift_with_the_hole_eV": {"r²SCAN": -0.82, "LAK": -0.89, "HSE06": -0.84}}], "other_atoms_within_4_Å": {"columns": "the atom (and its neighbours), its distance from the defect in Å, its initial-state shift in r²SCAN, and the change in that from the perfect film, in eV", "rows": ["Zn 56 (4 O) 2.34 0.18 0.49", "O 89 (InGaZn2) 2.39 -0.23 0.33", "O 101 (In2Zn) 2.59 -0.44 -0.10", "In 4 (5 O, was 6 O) 2.62 -0.06 0.26", "O 133 (InGaZn2) 2.70 -0.19 0.18", "In 5 (5 O) 2.75 -0.29 -0.23", "O 105 (In2GaZn) 2.82 -0.47 0.05", "O 96 (InZn2) 2.92 -0.48 0.13", "O 132 (InGaZn) 3.11 -0.73 -0.04", "O 114 (InGaZn) 3.14 -0.38 -0.08", "O 109 (In2Zn2) 3.19 0.30 0.00", "O 81 (Ga2Zn, was InGa2Zn) 3.20 -0.54 -0.43", "O 103 (Zn4) 3.28 0.37 0.33", "O 97 (InGaZn2) 3.35 -0.18 -0.01", "Zn 59 (4 O) 3.40 -0.03 0.03", "Zn 28 (4 O) 3.41 -0.08 0.18", "O 144 (InZn3) 3.42 -0.46 -0.27", "O 71 (InZn2, was InZn3) 3.42 -1.12 -0.74", "Zn 50 (5 O, was 6 O) 3.46 -0.08 0.13", "O 142 (InGa2) 3.49 0.05 0.07", "Zn 62 (4 O) 3.61 -0.29 0.01", "In 6 (5 O) 3.65 -0.15 -0.10", "Ga 20 (4 O) 3.68 -0.05 -0.48", "O 78 (InZn2) 3.72 -0.28 0.16", "Zn 63 (4 O, was 5 O) 3.80 -0.54 -0.13", "Ga 12 (4 O) 3.96 0.08 -0.03", "Ga 14 (5 O) 3.97 -0.21 0.05"]}, "initial-state_shifts_in_r²SCAN_of_the_cell's_83_O": {"mean_change_from_the_perfect_film_of_the_16_within_4_Å_eV": -0.09, "greatest_eV": {"here": 0.87, "at_the_same_sites_in_the_perfect_film": 0.88}, "number_over_+0.8_eV": {"here": 2, "at_the_same_sites_in_the_perfect_film": 1}}, "rough_addition_to_the_shifts_beside_the_defect_if_it_were_alone,_with_no_background_or_free_carriers,_as_a_point_charge_in_the_film's_calculated_static_permittivity_eV": -0.23, "mean_seconds_for_one_hole_on_16_vCPUs,_with_the_last_two_starting_from_r²SCAN's_orbitals": {"the start in PBEsol": 207, "r²SCAN": 264, "LAK": 331, "HSE06": 2190}, "run_times": ["r²SCAN ground state, with core levels and field gradients, in VASP, 2 runs (154 atoms): 477 to 519 s each on 16 vCPUs (Intel Xeon).", "single points with a core hole in r²SCAN, then LAK, then HSE06, in VASP, 4 runs (154 atoms): 2,448 to 3,452 s each on 16 vCPUs (AMD EPYC, Intel Xeon).", "LAK ground state, with core levels and field gradients, in VASP (154 atoms): 910 s on 16 vCPUs (AMD EPYC).", "HSE06 ground state, with core levels and field gradients, in VASP (154 atoms): 2,194 s on 16 vCPUs (AMD EPYC)."]}